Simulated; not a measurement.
{"formula": "K2Pb(OH)6", "space_group": "R-3", "property": "point defect", "of": {"defect": "K vacancy"}, "method": {"name": "DD-RSH-CAM supercell at one k-point, with the atoms held where r²SCAN left them after a search in PBEsol, and corrected for its size", "program": "VASP 6.6.1, with our DFT code for the band gap and the permittivities, and pydefect 0.10.1 for the correction"}, "notes": ["Charges from +1 to −1 were calculated, in a supercell of 105 atoms whose images lie 11.0 Å apart. There, at one mean-value k-point, away from Γ, VASP relaxed five defect structures with PBEsol, and then, with r²SCAN, the best at each charge that the defect held. A relaxation stops, often at its first step in the second functional, once it is predicted to gain under 4 meV more in the first or 8 meV in the second, and that gain is counted. One that runs out of steps may have up to 50 meV left. The size correction (after Kumagai and Oba) uses a static permittivity of 7.0 to 7.9 by axis.", "In our tests on nine oxides of Zn, Cd or main-group metals, DD-RSH-CAM's gap was always wider than the measured one, by 0.7 eV on average. So this gap may be too wide, and levels may lie nearer one edge or both than is given.", "The remaining notes are on the crystal's structure and ground state.", "The gap in r²SCAN is typically 20 to 30% too narrow, by our tests."], "caution": "Some of these results are doubtful; see the notes after them.", "values": {"host_band_gap_eV": 5.97, "stable_charges": [0, -1], "further_charges_may_be_stable": true, "transition_levels": [{"charges": "0/-1", "above_valence_band_eV": 2.53, "below_conduction_band_eV": 3.44}]}, "structure": {"cell": {"a": 6.641, "c": 12.839}, "sites": [["K", "6c", 0, 0, 0.2875], ["Pb", "3a", 0, 0, 0], ["O", "18f", 0.0293, 0.4472, 0.762], ["H", "18f", 0.0018, 0.449, 0.1953]], "relaxed_in": "r²SCAN", "starting_structure": "a calculated one from the Materials Project"}, "ground_state": {"method": "r²SCAN", "program": "our DFT code", "energy_above_hull_meV_per_atom": 0, "magnetic_order": "none"}, "notes_on_the_results": {"notes": ["VASP then ran DD-RSH-CAM on two of the defect's structures and on the perfect cell, with the atoms held. Those are the states that were stable in r²SCAN or might become so, and the hybrid hasn't tested any other charge. The valence-band top is the perfect cell's highest level, moved by r²SCAN's step from its k-point to the true top, and the gap of 6.0 eV is DD-RSH-CAM's by our DFT code. These values leave out spin–orbit coupling, which hardly changes the ground state's gap. DD-RSH-CAM's share of exact exchange falls from 100% at short range to 34% at long range, which is the inverse of the crystal's electronic permittivity, and is half way between at 0.4 Å.", "As the Fermi level rises through the gap, the defect's charge goes from 0 to −1. (0/−1) lies 2.53 eV above the valence-band top and 3.44 eV below the conduction-band bottom. No positive state was found to be stable in the gap (but no starting structure put a second hole into the first one's distortion).", "Counting from the valence-band top, the study from r²SCAN's energies, in HSE06's gap of 3.8 eV, has (0/−1) at 1.55 eV. That puts (0/−1) 2.25 eV below HSE06's conduction-band bottom. That study's energy at a charge of 0 isn't plain r²SCAN's, whose self-interaction tends to spread a carrier. The trapped hole's energy is taken from its orbital, as calculated in the same structure without that carrier.", "At a charge of −1, its 9 nearest H (at first 2.74 to 3.20 Å away) move about 0.05 Å inwards, and its 9 nearest O (at first 2.80 to 3.06 Å away) move about 0.05 Å outwards. At a charge of 0, with one unpaired electron and 92% of the atoms' spin on one O, its 9 nearest H (at first 2.74 to 3.20 Å away) move by up to 0.1 Å outwards and 0.1 Å inwards, and its 9 nearest O (at first 2.80 to 3.06 Å away) move about 0.05 Å outwards.", "At a charge of 0, DD-RSH-CAM leaves a force of 1.2 eV/Å, net of any in the perfect cell, on an atom, so that state might gain up to some tenths of an eV by relaxing. With self-interaction taken out, the study in r²SCAN traps a hole 1.55 eV from the valence-band top, at a charge of 0. Methods can differ by half an eV or more on such a carrier, even on one structure."], "on_the_method": {"known_error": "This sort of defect wasn't checked systematically, but donors' levels deeper than 0.1 eV were 0.4 eV from measured ones on average, and anion vacancies' 0.2 eV."}}, "run_times": {"this_property": ["Our DFT code, r²SCAN DFPT permittivity and Born charges with their ground state (15 atoms, 80 k-points, further k-points of its own for the field's response): 10 s on 16 vCPUs (AMD EPYC).", "Our DFT code, RPA@r²SCAN dielectric matrix at one q-point with its ground state (15 atoms, 4 k-points, 682 empty bands, 150 eV screening cutoff): 8 s on 16 vCPUs (Intel Xeon).", "Our DFT code, DD-RSH-CAM single point (15 atoms, 4×4×4 k-mesh): 28 s on 16 vCPUs (Intel Xeon).", "Our DFT code, DD-RSH-CAM's screened stand-in single point with band energies (15 atoms, 4×4×4 k-mesh, bands at 1 k-point): 39 s on 16 vCPUs (Intel Xeon).", "Our DFT code, r²SCAN single point (15 atoms, 4×4×4 k-mesh): 5 s on 4 vCPUs (Intel Xeon).", "Our DFT code, HSE06 single point (15 atoms, 4×4×4 k-mesh): 23 s on 16 vCPUs (Intel Xeon).", "Our DFT code, r²SCAN single point with band energies (15 atoms, 5×5×5 k-mesh, bands at 4 k-points): 9 s on 4 vCPUs (Intel Xeon).", "Our DFT code, r²SCAN DFPT Γ-point phonons, permittivity and Born charges with their ground state (15 atoms, 80 k-points, further k-points of its own for the field's response): 22 s on 16 vCPUs (AMD EPYC).", "pydefect, finite-size charge corrections, 13 runs: 2 to 4 s each on 4 vCPUs, summing to 39 s.", "Its runs, timed or not, include those on the perfect crystal, and the semilocal search for the defect's structures."]}}